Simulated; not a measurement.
{"formula": "Ti3Nb3Sn2", "space_group": "R32", "property": "magnetic moments under pressure", "method": {"name": "r²SCAN, from cells of slightly less and more volume with the shape and atoms relaxed, at 0 K", "program": "dft", "known_error": "In our tests of r²SCAN on three strongly magnetic metals, the net moment's fall with pressure was within 12% of the measured one in two of them, but three times too small in YFe₂, and in 29 crystals whose d ln m/d ln V was 1 or more, another meta-GGA found no magnetic order in half, and typically differed by a factor of two in the rest."}, "notes": ["The values leave out spin–orbit coupling."], "caution": "The crystal's structure or ground state is in some doubt; see the notes after the results.", "values": {"log_moment_slope_with_log_volume": 3.56, "hydrostatic_bulk_modulus_GPa": 142}, "structure": {"cell": {"a": 7.444, "c": 9.146}, "sites": [["Ti", "9d", 0.7417, 0, 0], ["Nb", "9e", 0.2428, 0, 0.5], ["Sn", "6c", 0, 0, 0.2443]], "relaxed_in": "r²SCAN", "starting_structure": "a calculated one from the Materials Project"}, "ground_state": {"method": "r²SCAN", "program": "dft", "energy_above_hull_meV_per_atom": 44, "magnetic_order": "ferromagnetic"}, "notes_on_the_results": {"notes": ["With 2% less and more volume (steps of 0.02 in ln V), and the shape and atoms relaxed, in the same magnetic order, the pressure changes by +2.96 and −2.72 GPa, which is a bulk modulus of 142 GPa. Each 1% of volume changes a by 0.31% and c by 0.38%.", "The integral of the spin density's size, which is 0.23 μB per atom, changes by −6.69% when squeezed and by +7.54% when stretched, so d ln m/d ln V is 3.56. The net moment changes by −0.117 and +0.132 μB per formula unit.", "The remaining notes are on the crystal's structure and ground state.", "DFT often gives a metal weak moments that the real one lacks, so this one's may not be real."]}, "run_times": {"this_property": ["r²SCAN relaxation in a fixed cell, 7 runs (8 atoms, 686 k-points, spin-polarised): from 27 s (2 steps) to 53 s (4 steps) on 16 vCPUs (AMD EPYC), summing to 4.4 min."]}}